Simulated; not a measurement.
{"material": "amorphous Ti₀.₇Sc₀.₃O₁.₁₃N₀.₄₈ on GaN", "family": "amorphous insulators on GaN and silicon carbide", "design": {"channel": "GaN", "host": "Ti", "guest": "Sc", "share": 0.3, "nitrogen": 0.3}, "what": "one periodic stack of amorphous Ti₀.₇Sc₀.₃O₁.₁₃N₀.₄₈ and GaN(0001), with two interfaces", "formula": "Ga120Sc13Ti30H18N143O54", "method": "Quenched from the melt with the learned potential PET-MAD, and partly relaxed in r²SCAN with the channel's inner planes held. The barriers use this stack's line-up, HSE06 edges for the channel, and dielectric-dependent PBE0 edges for the vibrating glass. The channel is two mirrored halves, whose backs are capped with hydrogen and face each other across a gap.", "check_against_measurements": {"summary": "Barriers for holes were compared with 18 photoemission values from three groups, mostly of simple oxides on GaN. A change of insulator within one group's values was 0.63 eV off, against 1.03 eV for predicting no change, but among the metal oxides alone it was hardly better than predicting no change. Barriers for electrons failed the same check (1.6 eV off, no better than no change), and oxynitrides, the interface's own dipole and the other properties are unchecked.", "properties": {"barrier for holes": {"bar": "missed, with an error in a change of 0.63 eV, where 0.5 was allowed and predicting no change gives 1.03", "least_change_taken_as_resolved": "0.65 eV"}}, "failed": {"barrier for electrons": "an error in a change of 1.63 eV, against a bar of 0.50 and 1.60 for predicting no change"}}, "known_limit": "Against 12 measured cases on GaN and SiC, ten of this method's conduction edges were within about 0.8 eV, as often high as low. MgO's was about 3 eV too low, and that of an oxide of Al and Ti 1.5 eV too high. So a change in the barrier for electrons between insulators was no better than predicting none.", "caveats": ["By our own rule, a cell is partly crystallised if its cations' strongest Bragg peak is over half a perfect crystal's. Glassy ones have 0.15 to 0.4 of it, and some lie between.", "The hybrid's gaps of these glasses can miss those of real films by about 2 eV either way. Silica's is 9.9 eV against a measured 8.9 (Afanas'ev and Stesmans, 2000), and MgO's barriers on GaN are 2.3 eV for holes and 0.1 for electrons, against a measured 1.2 and 2.8 (Supardan and colleagues, 2019)."], "against_photoemission": "This very pair wasn't compared. In the check's TiO₂ on GaN, the insulator's conduction edge over the channel's valence edge is 0.53 eV above one group's measured value, and the barrier for holes is 0.34 eV above one group's measured value. Nitrogen moves the valence edge, and this design may miss by another amount.", "quench_ps": 13.8, "partly_crystallised": false, "strongest_bragg_peak_of_the_cations": 0.25, "barriers_ev": {"electrons": 0.145, "holes": 0.015}, "r2scan_gap_at_one_k_point_ev": 2.155, "largest_force_left_ev_angstrom": 0.116, "structure_from_learned_potential": {"lattice_angstrom": [[9.567, 5.524, 0.0], [-9.567, 5.524, 0.0], [0.0, 0.0, 44.008]], "sites_fractional": [["Ga", 0.9983, 0.498, 0.6393], ["Ga", 0.1652, 0.8298, 0.6373], ["Ga", 0.9941, 0.9949, 0.637], ["Ga", 0.1631, 0.3278, 0.6379], ["Ga", 0.3319, 0.6637, 0.6403], ["Ga", 0.3333, 0.1626, 0.6344], ["Ga", 0.4975, 0.4968, 0.6356], ["Ga", 0.6628, 0.8308, 0.6385], ["Ga", 0.4981, 0.9978, 0.6373], ["Ga", 0.6663, 0.3345, 0.6352], ["Ga", 0.8309, 0.665, 0.6372], ["Ga", 0.8293, 0.1616, 0.6388], ["N", 0.1666, 0.6622, 0.6235], ["N", 0.332, 0.9952, 0.6222], ["N", 0.1632, 0.161, 0.6229], ["N", 0.3296, 0.497, 0.6241], ["N", 0.4958, 0.8291, 0.6239], ["N", 0.4993, 0.332, 0.6213], ["N", 0.6636, 0.6654, 0.6228], ["N", 0.8289, 0.9974, 0.6228], ["N", 0.6658, 0.1659, 0.6232], ["N", 0.8346, 0.5012, 0.6226], ["N", 0.9976, 0.8304, 0.6231], ["N", 0.9968, 0.3291, 0.6242], ["Ga", 0.1669, 0.6657, 0.5792], ["Ga", 0.3332, 0.9987, 0.5781], ["Ga", 0.1657, 0.1659, 0.5784], ["Ga", 0.3324, 0.5002, 0.5789], ["Ga", 0.499, 0.8321, 0.5791], ["Ga", 0.5003, 0.3335, 0.5774], ["Ga", 0.6667, 0.6671, 0.5784], ["Ga", 0.8326, 0.9999, 0.5786], ["Ga", 0.6669, 0.1663, 0.5786], ["Ga", 0.8345, 0.5008, 0.5784], ["Ga", 0.9999, 0.833, 0.5786], ["Ga", 0.9993, 0.3329, 0.5793], ["N", 0.0, 0.5, 0.564], ["N", 0.1667, 0.8333, 0.564], ["N", 0.0, 0.0, 0.564], ["N", 0.1667, 0.3333, 0.564], ["N", 0.3333, 0.6667, 0.564], ["N", 0.3333, 0.1667, 0.564], ["N", 0.5, 0.5, 0.564], ["N", 0.6667, 0.8333, 0.564], ["N", 0.5, 0.0, 0.564], ["N", 0.6667, 0.3333, 0.564], ["N", 0.8333, 0.6667, 0.564], ["N", 0.8333, 0.1667, 0.564], ["Ga", 0.0, 0.5, 0.5195], ["Ga", 0.1667, 0.8333, 0.5195], ["Ga", 0.0, 0.0, 0.5195], ["Ga", 0.1667, 0.3333, 0.5195], ["Ga", 0.3333, 0.6667, 0.5195], ["Ga", 0.3333, 0.1667, 0.5195], ["Ga", 0.5, 0.5, 0.5195], ["Ga", 0.6667, 0.8333, 0.5195], ["Ga", 0.5, 0.0, 0.5195], ["Ga", 0.6667, 0.3333, 0.5195], ["Ga", 0.8333, 0.6667, 0.5195], ["Ga", 0.8333, 0.1667, 0.5195], ["N", 0.1667, 0.6667, 0.505], ["N", 0.3333, 1.0, 0.505], ["N", 0.1667, 0.1667, 0.505], ["N", 0.3333, 0.5, 0.505], ["N", 0.5, 0.8333, 0.505], ["N", 0.5, 0.3333, 0.505], ["N", 0.6667, 0.6667, 0.505], ["N", 0.8333, 1.0, 0.505], ["N", 0.6667, 0.1667, 0.505], ["N", 0.8333, 0.5, 0.505], ["N", 0.0, 0.8333, 0.505], ["N", 1.0, 0.3333, 0.505], ["Ga", 0.1667, 0.6667, 0.4605], ["Ga", 0.3333, 1.0, 0.4605], ["Ga", 0.1667, 0.1667, 0.4605], ["Ga", 0.3333, 0.5, 0.4605], ["Ga", 0.5, 0.8333, 0.4605], ["Ga", 0.5, 0.3333, 0.4605], ["Ga", 0.6667, 0.6667, 0.4605], ["Ga", 0.8333, 1.0, 0.4605], ["Ga", 0.6667, 0.1667, 0.4605], ["Ga", 0.8333, 0.5, 0.4605], ["Ga", 0.0, 0.8333, 0.4605], ["Ga", 1.0, 0.3333, 0.4605], ["N", 0.0, 0.5, 0.446], ["N", 0.1667, 0.8333, 0.446], ["N", 0.0, 0.0, 0.446], ["N", 0.1667, 0.3333, 0.446], ["N", 0.3333, 0.6667, 0.446], ["N", 0.3333, 0.1667, 0.446], ["N", 0.5, 0.5, 0.446], ["N", 0.6667, 0.8333, 0.446], ["N", 0.5, 0.0, 0.446], ["N", 0.6667, 0.3333, 0.446], ["N", 0.8333, 0.6667, 0.446], ["N", 0.8333, 0.1667, 0.446], ["Ga", 0.0, 0.5, 0.4015], ["Ga", 0.1667, 0.8333, 0.4015], ["Ga", 0.0, 0.0, 0.4015], ["Ga", 0.1667, 0.3333, 0.4015], ["Ga", 0.3333, 0.6667, 0.4015], ["Ga", 0.3333, 0.1667, 0.4015], ["Ga", 0.5, 0.5, 0.4015], ["Ga", 0.6667, 0.8333, 0.4015], ["Ga", 0.5, 0.0, 0.4015], ["Ga", 0.6667, 0.3333, 0.4015], ["Ga", 0.8333, 0.6667, 0.4015], ["Ga", 0.8333, 0.1667, 0.4015], ["N", 0.1667, 0.6667, 0.3869], ["N", 0.3333, 1.0, 0.3869], ["N", 0.1667, 0.1667, 0.3869], ["N", 0.3333, 0.5, 0.3869], ["N", 0.5, 0.8333, 0.3869], ["N", 0.5, 0.3333, 0.3869], ["N", 0.6667, 0.6667, 0.3869], ["N", 0.8333, 1.0, 0.3869], ["N", 0.6667, 0.1667, 0.3869], ["N", 0.8333, 0.5, 0.3869], ["N", 0.0, 0.8333, 0.3869], ["N", 1.0, 0.3333, 0.3869], ["H", 0.3333, 1.0, 0.3638], ["H", 0.1667, 0.1667, 0.3638], ["H", 0.3333, 0.5, 0.3638], ["H", 0.5, 0.8333, 0.3638], ["H", 0.6667, 0.6667, 0.3638], ["H", 0.6667, 0.1667, 0.3638], ["H", 0.8333, 0.5, 0.3638], ["H", 0.0, 0.8333, 0.3638], ["H", 1.0, 0.3333, 0.3638], ["Ga", 0.0031, 0.5015, 0.9993], ["Ga", 0.1734, 0.8374, 0.0015], ["Ga", 0.0025, 0.0007, 0.9995], ["Ga", 0.1692, 0.3384, 0.0003], ["Ga", 0.3371, 0.6695, 0.0001], ["Ga", 0.3409, 0.1705, 0.0028], ["Ga", 0.502, 0.504, 0.9986], ["Ga", 0.6672, 0.8342, 0.9992], ["Ga", 0.5054, 0.0043, 0.9997], ["Ga", 0.6727, 0.3375, 0.9995], ["Ga", 0.8345, 0.6706, 0.9987], ["Ga", 0.836, 0.1702, 0.0021], ["N", 0.1696, 0.6673, 0.0146], ["N", 0.3388, 0.003, 0.0155], ["N", 0.17, 0.1692, 0.0142], ["N", 0.3371, 0.5029, 0.0146], ["N", 0.5029, 0.8364, 0.0145], ["N", 0.5063, 0.3403, 0.0144], ["N", 0.6684, 0.6696, 0.0141], ["N", 0.8353, 0.0006, 0.0139], ["N", 0.6691, 0.1707, 0.0155], ["N", 0.8381, 0.5054, 0.0142], ["N", 0.0033, 0.8351, 0.0142], ["N", 0.0023, 0.336, 0.0151], ["Ga", 0.167, 0.6661, 0.0589], ["Ga", 0.3343, 0.0001, 0.0596], ["Ga", 0.1666, 0.1669, 0.0589], ["Ga", 0.3344, 0.5005, 0.0589], ["Ga", 0.5005, 0.8337, 0.0588], ["Ga", 0.5017, 0.3353, 0.0589], ["Ga", 0.6669, 0.6669, 0.0586], ["Ga", 0.8334, 0.9995, 0.0588], ["Ga", 0.6665, 0.1673, 0.0593], ["Ga", 0.8342, 0.5009, 0.0585], ["Ga", 0.0, 0.8333, 0.0587], ["Ga", 0.0005, 0.3341, 0.0593], ["N", 0.0, 0.5, 0.0736], ["N", 0.1667, 0.8333, 0.0736], ["N", 0.0, 0.0, 0.0736], ["N", 0.1667, 0.3333, 0.0736], ["N", 0.3333, 0.6667, 0.0736], ["N", 0.3333, 0.1667, 0.0736], ["N", 0.5, 0.5, 0.0736], ["N", 0.6667, 0.8333, 0.0736], ["N", 0.5, 0.0, 0.0736], ["N", 0.6667, 0.3333, 0.0736], ["N", 0.8333, 0.6667, 0.0736], ["N", 0.8333, 0.1667, 0.0736], ["Ga", 0.0, 0.5, 0.118], ["Ga", 0.1667, 0.8333, 0.118], ["Ga", 0.0, 0.0, 0.118], ["Ga", 0.1667, 0.3333, 0.118], ["Ga", 0.3333, 0.6667, 0.118], ["Ga", 0.3333, 0.1667, 0.118], ["Ga", 0.5, 0.5, 0.118], ["Ga", 0.6667, 0.8333, 0.118], ["Ga", 0.5, 0.0, 0.118], ["Ga", 0.6667, 0.3333, 0.118], ["Ga", 0.8333, 0.6667, 0.118], ["Ga", 0.8333, 0.1667, 0.118], ["N", 0.1667, 0.6667, 0.1326], ["N", 0.3333, 1.0, 0.1326], ["N", 0.1667, 0.1667, 0.1326], ["N", 0.3333, 0.5, 0.1326], ["N", 0.5, 0.8333, 0.1326], ["N", 0.5, 0.3333, 0.1326], ["N", 0.6667, 0.6667, 0.1326], ["N", 0.8333, 1.0, 0.1326], ["N", 0.6667, 0.1667, 0.1326], ["N", 0.8333, 0.5, 0.1326], ["N", 0.0, 0.8333, 0.1326], ["N", 1.0, 0.3333, 0.1326], ["Ga", 0.1667, 0.6667, 0.177], ["Ga", 0.3333, 1.0, 0.177], ["Ga", 0.1667, 0.1667, 0.177], ["Ga", 0.3333, 0.5, 0.177], ["Ga", 0.5, 0.8333, 0.177], ["Ga", 0.5, 0.3333, 0.177], ["Ga", 0.6667, 0.6667, 0.177], ["Ga", 0.8333, 1.0, 0.177], ["Ga", 0.6667, 0.1667, 0.177], ["Ga", 0.8333, 0.5, 0.177], ["Ga", 0.0, 0.8333, 0.177], ["Ga", 1.0, 0.3333, 0.177], ["N", 0.0, 0.5, 0.1916], ["N", 0.1667, 0.8333, 0.1916], ["N", 0.0, 0.0, 0.1916], ["N", 0.1667, 0.3333, 0.1916], ["N", 0.3333, 0.6667, 0.1916], ["N", 0.3333, 0.1667, 0.1916], ["N", 0.5, 0.5, 0.1916], ["N", 0.6667, 0.8333, 0.1916], ["N", 0.5, 0.0, 0.1916], ["N", 0.6667, 0.3333, 0.1916], ["N", 0.8333, 0.6667, 0.1916], ["N", 0.8333, 0.1667, 0.1916], ["Ga", 0.0, 0.5, 0.2361], ["Ga", 0.1667, 0.8333, 0.2361], ["Ga", 0.0, 0.0, 0.2361], ["Ga", 0.1667, 0.3333, 0.2361], ["Ga", 0.3333, 0.6667, 0.2361], ["Ga", 0.3333, 0.1667, 0.2361], ["Ga", 0.5, 0.5, 0.2361], ["Ga", 0.6667, 0.8333, 0.2361], ["Ga", 0.5, 0.0, 0.2361], ["Ga", 0.6667, 0.3333, 0.2361], ["Ga", 0.8333, 0.6667, 0.2361], ["Ga", 0.8333, 0.1667, 0.2361], ["N", 0.1667, 0.6667, 0.2506], ["N", 0.3333, 1.0, 0.2506], ["N", 0.1667, 0.1667, 0.2506], ["N", 0.3333, 0.5, 0.2506], ["N", 0.5, 0.8333, 0.2506], ["N", 0.5, 0.3333, 0.2506], ["N", 0.6667, 0.6667, 0.2506], ["N", 0.8333, 1.0, 0.2506], ["N", 0.6667, 0.1667, 0.2506], ["N", 0.8333, 0.5, 0.2506], ["N", 0.0, 0.8333, 0.2506], ["N", 1.0, 0.3333, 0.2506], ["H", 0.3333, 1.0, 0.2738], ["H", 0.1667, 0.1667, 0.2738], ["H", 0.3333, 0.5, 0.2738], ["H", 0.5, 0.8333, 0.2738], ["H", 0.6667, 0.6667, 0.2738], ["H", 0.6667, 0.1667, 0.2738], ["H", 0.8333, 0.5, 0.2738], ["H", 0.0, 0.8333, 0.2738], ["H", 1.0, 0.3333, 0.2738], ["O", 0.6926, 0.1522, 0.9076], ["Ti", 0.314, 0.2908, 0.7015], ["Ti", 0.6759, 0.4961, 0.9333], ["Ti", 0.3028, 0.6844, 0.8806], ["Ti", 0.6419, 0.4861, 0.6994], ["O", 0.5157, 0.0137, 0.6796], ["O", 0.02, 0.0122, 0.9572], ["N", 0.665, 0.6733, 0.9059], ["Ti", 0.181, 0.1771, 0.9452], ["O", 0.6045, 0.0186, 0.7963], ["O", 0.1668, 0.2948, 0.6796], ["Ti", 0.6011, 0.3337, 0.7557], ["O", 0.0097, 0.9519, 0.7936], ["O", 0.7116, 0.8258, 0.7883], ["Ti", 0.6908, 0.0233, 0.9377], ["Sc", 0.4457, 0.9802, 0.7672], ["Ti", 0.3482, 0.4226, 0.7736], ["O", 0.9557, 0.8691, 0.7313], ["O", 0.4606, 0.6269, 0.7698], ["Ti", 0.6453, 0.6436, 0.7696], ["O", 0.8691, 0.4829, 0.8488], ["N", 0.5126, 0.0106, 0.9564], ["O", 0.3485, 0.1765, 0.9598], ["N", 0.3289, 0.5486, 0.905], ["N", 0.5782, 0.4474, 0.8527], ["Sc", 0.1448, 0.0162, 0.8771], ["N", 0.1635, 0.8191, 0.6798], ["O", 0.8193, 0.9876, 0.9123], ["N", 0.8747, 0.1323, 0.7936], ["O", 0.665, 0.6467, 0.7282], ["N", 0.6606, 0.8421, 0.6816], ["Ti", 0.3678, 0.3179, 0.8791], ["N", 0.9956, 0.4968, 0.6824], ["Ti", 0.9979, 0.2921, 0.7707], ["N", 0.2853, 0.2463, 0.794], ["N", 0.0524, 0.6836, 0.8038], ["O", 0.4919, 0.4703, 0.6782], ["O", 0.826, 0.6634, 0.7824], ["Ti", 0.4906, 0.1743, 0.9342], ["O", 0.3245, 0.4274, 0.7321], ["Ti", 0.8509, 0.3602, 0.9319], ["O", 0.6194, 0.2151, 0.8475], ["Ti", 0.9537, 0.7786, 0.8125], ["Sc", 0.5339, 0.02, 0.8748], ["Sc", 0.5418, 0.8284, 0.8148], ["N", 0.5479, 0.4499, 0.7811], ["O", 0.9547, 0.2952, 0.8413], ["N", 0.2206, 0.1945, 0.9056], ["O", 0.1675, 0.3993, 0.7919], ["Ti", 0.3477, 0.8727, 0.9319], ["N", 0.8307, 0.6826, 0.9552], ["O", 0.9907, 0.336, 0.9089], ["Ti", 0.7389, 0.146, 0.8221], ["Ti", 0.8262, 0.8175, 0.9264], ["O", 0.362, 0.7917, 0.7924], ["O", 0.0756, 0.7193, 0.732], ["O", 0.3599, 0.1712, 0.6759], ["Sc", 0.194, 0.074, 0.7683], ["O", 0.6807, 0.3617, 0.6777], ["O", 0.3205, 0.6539, 0.684], ["O", 0.4748, 0.8307, 0.9068], ["O", 0.9599, 0.3031, 0.7307], ["Ti", 0.9998, 0.4716, 0.8269], ["Ti", 0.1322, 0.8951, 0.7134], ["Sc", 0.0167, 0.6881, 0.9373], ["Ti", 0.8736, 0.9895, 0.7724], ["O", 0.841, 0.7177, 0.8474], ["N", 0.83, 0.5001, 0.9076], ["O", 0.2242, 0.6093, 0.7374], ["O", 0.6628, 0.8414, 0.9559], ["O", 0.773, 0.4544, 0.735], ["N", 0.1724, 0.3398, 0.9571], ["Ti", 0.1541, 0.463, 0.9317], ["Ti", 0.4593, 0.1208, 0.706], ["O", 0.5444, 0.6931, 0.8448], ["O", 0.5178, 0.5281, 0.9556], ["N", 0.6778, 0.3446, 0.9561], ["N", 0.5409, 0.3334, 0.9059], ["O", 0.2798, 0.9706, 0.7957], ["O", 0.7952, 0.6626, 0.6798], ["Ti", 0.3869, 0.6499, 0.7268], ["O", 0.9599, 0.9733, 0.6791], ["O", 0.044, 0.15, 0.7554], ["N", 0.1775, 0.7005, 0.9052], ["N", 0.4916, 0.3138, 0.7229], ["Sc", 0.1402, 0.25, 0.8275], ["N", 0.7078, 0.0236, 0.8513], ["Ti", 0.815, 0.8239, 0.7029], ["O", 0.1866, 0.1298, 0.7192], ["Sc", 0.9975, 0.1491, 0.709], ["O", 0.028, 0.0908, 0.8585], ["O", 0.8168, 0.1704, 0.9597], ["O", 0.7985, 0.9808, 0.7298], ["Sc", 0.8242, 0.3272, 0.7043], ["O", 0.3288, 0.1688, 0.8541], ["Sc", 0.9457, 0.5892, 0.7636], ["Ti", 0.2427, 0.8158, 0.8175], ["O", 0.3908, 0.8489, 0.85], ["O", 0.1556, 0.6064, 0.8487], ["O", 0.9223, 0.4089, 0.7865], ["Sc", 0.4651, 0.2767, 0.8173], ["O", 0.8183, 0.1533, 0.682], ["N", 0.3798, 0.0218, 0.9073], ["O", 0.1194, 0.8559, 0.8483], ["O", 0.3467, 0.6655, 0.9577], ["Sc", 0.8931, 0.1377, 0.879], ["Ti", 0.6559, 0.6431, 0.862], ["Ti", 0.6421, 0.9676, 0.7044], ["O", 0.9844, 0.8216, 0.9049], ["Sc", 0.0021, 0.673, 0.8718], ["O", 0.1908, 0.8324, 0.9594], ["Ti", 0.6781, 0.3771, 0.8722], ["Ti", 0.1444, 0.6484, 0.6991], ["N", 0.3167, 0.0018, 0.7326], ["Ti", 0.4816, 0.6541, 0.9308], ["O", 0.6196, 0.1598, 0.7295], ["O", 0.5275, 0.1954, 0.784], ["O", 0.2868, 0.3853, 0.8532], ["O", 0.4964, 0.8496, 0.7321], ["N", 0.0058, 0.4953, 0.9554]]}, "structure_after_r2scan": {"lattice_angstrom": [[9.567, 5.524, 0.0], [-9.567, 5.524, 0.0], [0.0, 0.0, 44.008]], "sites_fractional": [["Ga", 0.9974, 0.4983, 0.6392], ["Ga", 0.1647, 0.8306, 0.6372], ["Ga", 0.9938, 0.9953, 0.6373], ["Ga", 0.1627, 0.328, 0.6382], ["Ga", 0.3314, 0.6642, 0.6404], ["Ga", 0.3329, 0.1633, 0.6346], ["Ga", 0.4972, 0.497, 0.6359], ["Ga", 0.6627, 0.8313, 0.6384], ["Ga", 0.4978, 0.9985, 0.6374], ["Ga", 0.6655, 0.335, 0.6353], ["Ga", 0.8303, 0.6653, 0.6375], ["Ga", 0.8288, 0.1623, 0.6388], ["N", 0.1665, 0.663, 0.6234], ["N", 0.3321, 0.9963, 0.6222], ["N", 0.1629, 0.1613, 0.6229], ["N", 0.3293, 0.4974, 0.6242], ["N", 0.4954, 0.8299, 0.6239], ["N", 0.4987, 0.3325, 0.6213], ["N", 0.6632, 0.6654, 0.6229], ["N", 0.829, 0.9981, 0.6229], ["N", 0.6654, 0.1666, 0.6232], ["N", 0.8338, 0.5019, 0.6226], ["N", 0.9967, 0.8306, 0.6231], ["N", 0.9967, 0.3294, 0.6242], ["Ga", 0.167, 0.6658, 0.5793], ["Ga", 0.3333, 0.999, 0.5782], ["Ga", 0.1656, 0.1659, 0.5785], ["Ga", 0.3324, 0.5002, 0.5792], ["Ga", 0.499, 0.8323, 0.5792], ["Ga", 0.5003, 0.3336, 0.5776], ["Ga", 0.6667, 0.6671, 0.5786], ["Ga", 0.8326, 0.0, 0.5788], ["Ga", 0.6669, 0.1665, 0.5787], ["Ga", 0.8344, 0.5011, 0.5785], ["Ga", 0.9996, 0.833, 0.5787], ["Ga", 0.9993, 0.3329, 0.5794], ["N", 0.0, 0.5, 0.564], ["N", 0.1667, 0.8333, 0.564], ["N", 0.0, 0.0, 0.564], ["N", 0.1667, 0.3333, 0.564], ["N", 0.3333, 0.6667, 0.564], ["N", 0.3333, 0.1667, 0.564], ["N", 0.5, 0.5, 0.564], ["N", 0.6667, 0.8333, 0.564], ["N", 0.5, 0.0, 0.564], ["N", 0.6667, 0.3333, 0.564], ["N", 0.8333, 0.6667, 0.564], ["N", 0.8333, 0.1667, 0.564], ["Ga", 0.0, 0.5, 0.5195], ["Ga", 0.1667, 0.8333, 0.5195], ["Ga", 0.0, 0.0, 0.5195], ["Ga", 0.1667, 0.3333, 0.5195], ["Ga", 0.3333, 0.6667, 0.5195], ["Ga", 0.3333, 0.1667, 0.5195], ["Ga", 0.5, 0.5, 0.5195], ["Ga", 0.6667, 0.8333, 0.5195], ["Ga", 0.5, 0.0, 0.5195], ["Ga", 0.6667, 0.3333, 0.5195], ["Ga", 0.8333, 0.6667, 0.5195], ["Ga", 0.8333, 0.1667, 0.5195], ["N", 0.1667, 0.6667, 0.505], ["N", 0.3333, 1.0, 0.505], ["N", 0.1667, 0.1667, 0.505], ["N", 0.3333, 0.5, 0.505], ["N", 0.5, 0.8333, 0.505], ["N", 0.5, 0.3333, 0.505], ["N", 0.6667, 0.6667, 0.505], ["N", 0.8333, 1.0, 0.505], ["N", 0.6667, 0.1667, 0.505], ["N", 0.8333, 0.5, 0.505], ["N", 0.0, 0.8333, 0.505], ["N", 1.0, 0.3333, 0.505], ["Ga", 0.1667, 0.6667, 0.4605], ["Ga", 0.3333, 1.0, 0.4605], ["Ga", 0.1667, 0.1667, 0.4605], ["Ga", 0.3333, 0.5, 0.4605], ["Ga", 0.5, 0.8333, 0.4605], ["Ga", 0.5, 0.3333, 0.4605], ["Ga", 0.6667, 0.6667, 0.4605], ["Ga", 0.8333, 1.0, 0.4605], ["Ga", 0.6667, 0.1667, 0.4605], ["Ga", 0.8333, 0.5, 0.4605], ["Ga", 0.0, 0.8333, 0.4605], ["Ga", 1.0, 0.3333, 0.4605], ["N", 0.0, 0.5, 0.446], ["N", 0.1667, 0.8333, 0.446], ["N", 0.0, 0.0, 0.446], ["N", 0.1667, 0.3333, 0.446], ["N", 0.3333, 0.6667, 0.446], ["N", 0.3333, 0.1667, 0.446], ["N", 0.5, 0.5, 0.446], ["N", 0.6667, 0.8333, 0.446], ["N", 0.5, 0.0, 0.446], ["N", 0.6667, 0.3333, 0.446], ["N", 0.8333, 0.6667, 0.446], ["N", 0.8333, 0.1667, 0.446], ["Ga", 0.0, 0.5, 0.4015], ["Ga", 0.1667, 0.8333, 0.4015], ["Ga", 0.0, 0.0, 0.4015], ["Ga", 0.1667, 0.3333, 0.4015], ["Ga", 0.3333, 0.6667, 0.4015], ["Ga", 0.3333, 0.1667, 0.4015], ["Ga", 0.5, 0.5, 0.4015], ["Ga", 0.6667, 0.8333, 0.4015], ["Ga", 0.5, 0.0, 0.4015], ["Ga", 0.6667, 0.3333, 0.4015], ["Ga", 0.8333, 0.6667, 0.4015], ["Ga", 0.8333, 0.1667, 0.4015], ["N", 0.1667, 0.6667, 0.3869], ["N", 0.3333, 1.0, 0.3869], ["N", 0.1667, 0.1667, 0.3869], ["N", 0.3333, 0.5, 0.3869], ["N", 0.5, 0.8333, 0.3869], ["N", 0.5, 0.3333, 0.3869], ["N", 0.6667, 0.6667, 0.3869], ["N", 0.8333, 1.0, 0.3869], ["N", 0.6667, 0.1667, 0.3869], ["N", 0.8333, 0.5, 0.3869], ["N", 0.0, 0.8333, 0.3869], ["N", 1.0, 0.3333, 0.3869], ["H", 0.3333, 1.0, 0.3638], ["H", 0.1667, 0.1667, 0.3638], ["H", 0.3333, 0.5, 0.3638], ["H", 0.5, 0.8333, 0.3638], ["H", 0.6667, 0.6667, 0.3638], ["H", 0.6667, 0.1667, 0.3638], ["H", 0.8333, 0.5, 0.3638], ["H", 0.0, 0.8333, 0.3638], ["H", 1.0, 0.3333, 0.3638], ["Ga", 0.0017, 0.5009, 0.999], ["Ga", 0.1723, 0.8365, 0.0013], ["Ga", 0.0013, 0.9997, 0.9995], ["Ga", 0.1684, 0.3381, 0.0003], ["Ga", 0.3361, 0.6687, 0.9999], ["Ga", 0.3395, 0.1698, 0.0031], ["Ga", 0.5008, 0.5037, 0.9983], ["Ga", 0.6663, 0.8338, 0.9991], ["Ga", 0.5044, 0.0035, 0.9995], ["Ga", 0.6713, 0.3367, 0.9993], ["Ga", 0.8323, 0.6694, 0.9982], ["Ga", 0.8348, 0.1697, 0.002], ["N", 0.1688, 0.6667, 0.0146], ["N", 0.3378, 0.0023, 0.0154], ["N", 0.1689, 0.1687, 0.0144], ["N", 0.3364, 0.5026, 0.0146], ["N", 0.5021, 0.8357, 0.0145], ["N", 0.5051, 0.3401, 0.0143], ["N", 0.667, 0.6691, 0.0141], ["N", 0.8346, 0.0005, 0.0139], ["N", 0.6681, 0.1701, 0.0154], ["N", 0.8368, 0.5048, 0.0141], ["N", 0.0023, 0.8341, 0.014], ["N", 0.0014, 0.3356, 0.0151], ["Ga", 0.1668, 0.666, 0.0588], ["Ga", 0.3343, 0.9999, 0.0595], ["Ga", 0.1664, 0.1669, 0.0589], ["Ga", 0.3344, 0.5006, 0.0588], ["Ga", 0.5004, 0.8337, 0.0587], ["Ga", 0.5018, 0.3355, 0.0588], ["Ga", 0.6667, 0.6669, 0.0584], ["Ga", 0.8332, 0.9995, 0.0587], ["Ga", 0.6663, 0.1672, 0.0592], ["Ga", 0.834, 0.5009, 0.0583], ["Ga", 0.9998, 0.8329, 0.0586], ["Ga", 0.0004, 0.3342, 0.0592], ["N", 0.0, 0.5, 0.0736], ["N", 0.1667, 0.8333, 0.0736], ["N", 0.0, 0.0, 0.0736], ["N", 0.1667, 0.3333, 0.0736], ["N", 0.3333, 0.6667, 0.0736], ["N", 0.3333, 0.1667, 0.0736], ["N", 0.5, 0.5, 0.0736], ["N", 0.6667, 0.8333, 0.0736], ["N", 0.5, 0.0, 0.0736], ["N", 0.6667, 0.3333, 0.0736], ["N", 0.8333, 0.6667, 0.0736], ["N", 0.8333, 0.1667, 0.0736], ["Ga", 0.0, 0.5, 0.118], ["Ga", 0.1667, 0.8333, 0.118], ["Ga", 0.0, 0.0, 0.118], ["Ga", 0.1667, 0.3333, 0.118], ["Ga", 0.3333, 0.6667, 0.118], ["Ga", 0.3333, 0.1667, 0.118], ["Ga", 0.5, 0.5, 0.118], ["Ga", 0.6667, 0.8333, 0.118], ["Ga", 0.5, 0.0, 0.118], ["Ga", 0.6667, 0.3333, 0.118], ["Ga", 0.8333, 0.6667, 0.118], ["Ga", 0.8333, 0.1667, 0.118], ["N", 0.1667, 0.6667, 0.1326], ["N", 0.3333, 1.0, 0.1326], ["N", 0.1667, 0.1667, 0.1326], ["N", 0.3333, 0.5, 0.1326], ["N", 0.5, 0.8333, 0.1326], ["N", 0.5, 0.3333, 0.1326], ["N", 0.6667, 0.6667, 0.1326], ["N", 0.8333, 1.0, 0.1326], ["N", 0.6667, 0.1667, 0.1326], ["N", 0.8333, 0.5, 0.1326], ["N", 0.0, 0.8333, 0.1326], ["N", 1.0, 0.3333, 0.1326], ["Ga", 0.1667, 0.6667, 0.177], ["Ga", 0.3333, 1.0, 0.177], ["Ga", 0.1667, 0.1667, 0.177], ["Ga", 0.3333, 0.5, 0.177], ["Ga", 0.5, 0.8333, 0.177], ["Ga", 0.5, 0.3333, 0.177], ["Ga", 0.6667, 0.6667, 0.177], ["Ga", 0.8333, 1.0, 0.177], ["Ga", 0.6667, 0.1667, 0.177], ["Ga", 0.8333, 0.5, 0.177], ["Ga", 0.0, 0.8333, 0.177], ["Ga", 1.0, 0.3333, 0.177], ["N", 0.0, 0.5, 0.1916], ["N", 0.1667, 0.8333, 0.1916], ["N", 0.0, 0.0, 0.1916], ["N", 0.1667, 0.3333, 0.1916], ["N", 0.3333, 0.6667, 0.1916], ["N", 0.3333, 0.1667, 0.1916], ["N", 0.5, 0.5, 0.1916], ["N", 0.6667, 0.8333, 0.1916], ["N", 0.5, 0.0, 0.1916], ["N", 0.6667, 0.3333, 0.1916], ["N", 0.8333, 0.6667, 0.1916], ["N", 0.8333, 0.1667, 0.1916], ["Ga", 0.0, 0.5, 0.2361], ["Ga", 0.1667, 0.8333, 0.2361], ["Ga", 0.0, 0.0, 0.2361], ["Ga", 0.1667, 0.3333, 0.2361], ["Ga", 0.3333, 0.6667, 0.2361], ["Ga", 0.3333, 0.1667, 0.2361], ["Ga", 0.5, 0.5, 0.2361], ["Ga", 0.6667, 0.8333, 0.2361], ["Ga", 0.5, 0.0, 0.2361], ["Ga", 0.6667, 0.3333, 0.2361], ["Ga", 0.8333, 0.6667, 0.2361], ["Ga", 0.8333, 0.1667, 0.2361], ["N", 0.1667, 0.6667, 0.2506], ["N", 0.3333, 1.0, 0.2506], ["N", 0.1667, 0.1667, 0.2506], ["N", 0.3333, 0.5, 0.2506], ["N", 0.5, 0.8333, 0.2506], ["N", 0.5, 0.3333, 0.2506], ["N", 0.6667, 0.6667, 0.2506], ["N", 0.8333, 1.0, 0.2506], ["N", 0.6667, 0.1667, 0.2506], ["N", 0.8333, 0.5, 0.2506], ["N", 0.0, 0.8333, 0.2506], ["N", 1.0, 0.3333, 0.2506], ["H", 0.3333, 1.0, 0.2738], ["H", 0.1667, 0.1667, 0.2738], ["H", 0.3333, 0.5, 0.2738], ["H", 0.5, 0.8333, 0.2738], ["H", 0.6667, 0.6667, 0.2738], ["H", 0.6667, 0.1667, 0.2738], ["H", 0.8333, 0.5, 0.2738], ["H", 0.0, 0.8333, 0.2738], ["H", 1.0, 0.3333, 0.2738], ["O", 0.6938, 0.147, 0.907], ["Ti", 0.3151, 0.2918, 0.702], ["Ti", 0.6697, 0.4897, 0.9334], ["Ti", 0.2937, 0.6817, 0.8804], ["Ti", 0.6435, 0.4895, 0.6997], ["O", 0.5161, 0.0144, 0.6796], ["O", 0.0175, 0.0099, 0.9574], ["N", 0.6577, 0.6713, 0.9054], ["Ti", 0.1773, 0.1741, 0.9453], ["O", 0.6032, 0.0173, 0.7954], ["O", 0.1652, 0.2938, 0.6796], ["Ti", 0.5996, 0.3326, 0.7556], ["O", 0.0054, 0.9533, 0.7942], ["O", 0.7074, 0.8258, 0.788], ["Ti", 0.6912, 0.0231, 0.9377], ["Sc", 0.4398, 0.9791, 0.7679], ["Ti", 0.3431, 0.4232, 0.7737], ["O", 0.9568, 0.8755, 0.732], ["O", 0.4565, 0.6272, 0.7694], ["Ti", 0.6415, 0.6422, 0.7697], ["O", 0.8608, 0.4823, 0.8482], ["N", 0.5111, 0.0088, 0.9562], ["O", 0.344, 0.1729, 0.9603], ["N", 0.3211, 0.5449, 0.905], ["N", 0.5706, 0.442, 0.8527], ["Sc", 0.1325, 0.0109, 0.8764], ["N", 0.1647, 0.823, 0.6795], ["O", 0.8165, 0.9857, 0.9122], ["N", 0.8751, 0.1347, 0.7939], ["O", 0.6648, 0.6483, 0.7282], ["N", 0.6614, 0.8428, 0.6814], ["Ti", 0.3613, 0.3112, 0.8791], ["N", 0.995, 0.4992, 0.6821], ["Ti", 0.9959, 0.294, 0.7704], ["N", 0.2803, 0.2462, 0.7941], ["N", 0.0481, 0.6843, 0.8032], ["O", 0.4916, 0.4711, 0.6783], ["O", 0.8228, 0.6642, 0.782], ["Ti", 0.4823, 0.1719, 0.9342], ["O", 0.3202, 0.4267, 0.7323], ["Ti", 0.8474, 0.3576, 0.9321], ["O", 0.6146, 0.2095, 0.8483], ["Ti", 0.9488, 0.7788, 0.8127], ["Sc", 0.5299, 0.0151, 0.875], ["Sc", 0.5401, 0.8288, 0.8146], ["N", 0.5431, 0.4486, 0.7806], ["O", 0.9445, 0.2933, 0.8413], ["N", 0.2127, 0.1878, 0.9057], ["O", 0.1638, 0.4003, 0.7919], ["Ti", 0.3473, 0.8705, 0.9326], ["N", 0.8247, 0.6778, 0.9548], ["O", 0.9872, 0.3342, 0.909], ["Ti", 0.734, 0.1422, 0.8221], ["Ti", 0.8173, 0.8125, 0.926], ["O", 0.3587, 0.792, 0.7926], ["O", 0.0716, 0.7211, 0.7311], ["O", 0.3584, 0.1703, 0.676], ["Sc", 0.1873, 0.0725, 0.7684], ["O", 0.6803, 0.3638, 0.6775], ["O", 0.3182, 0.6557, 0.6838], ["O", 0.4678, 0.8241, 0.9068], ["O", 0.9574, 0.3022, 0.7303], ["Ti", 0.9921, 0.4705, 0.8266], ["Ti", 0.1308, 0.8978, 0.7132], ["Sc", 0.0132, 0.6879, 0.9372], ["Ti", 0.8698, 0.9897, 0.7728], ["O", 0.8323, 0.7144, 0.847], ["N", 0.8221, 0.4933, 0.9073], ["O", 0.2206, 0.6132, 0.7374], ["O", 0.6635, 0.8421, 0.9561], ["O", 0.7702, 0.4559, 0.7345], ["N", 0.172, 0.3387, 0.9572], ["Ti", 0.1488, 0.4593, 0.9319], ["Ti", 0.4578, 0.1205, 0.7061], ["O", 0.5368, 0.6875, 0.8436], ["O", 0.5137, 0.5247, 0.9555], ["N", 0.6731, 0.3408, 0.9559], ["N", 0.5341, 0.3289, 0.906], ["O", 0.2761, 0.9707, 0.7958], ["O", 0.7957, 0.6647, 0.6799], ["Ti", 0.3843, 0.6531, 0.7272], ["O", 0.9621, 0.9727, 0.6793], ["O", 0.04, 0.1505, 0.7555], ["N", 0.17, 0.6981, 0.9047], ["N", 0.4891, 0.3148, 0.7229], ["Sc", 0.1317, 0.248, 0.8274], ["N", 0.7008, 0.0164, 0.8505], ["Ti", 0.8145, 0.8256, 0.7035], ["O", 0.1858, 0.1306, 0.7197], ["Sc", 0.9976, 0.1503, 0.7093], ["O", 0.0197, 0.0895, 0.8582], ["O", 0.8156, 0.1706, 0.9598], ["O", 0.7966, 0.9807, 0.7295], ["Sc", 0.823, 0.3285, 0.7043], ["O", 0.3207, 0.1624, 0.8544], ["Sc", 0.9426, 0.591, 0.7633], ["Ti", 0.2372, 0.8139, 0.8175], ["O", 0.3836, 0.8469, 0.8502], ["O", 0.1469, 0.604, 0.8485], ["O", 0.9187, 0.41, 0.7859], ["Sc", 0.4582, 0.2736, 0.8169], ["O", 0.8174, 0.1547, 0.6818], ["N", 0.3783, 0.0179, 0.9077], ["O", 0.1101, 0.8514, 0.848], ["O", 0.3424, 0.6639, 0.9577], ["Sc", 0.8872, 0.1375, 0.8795], ["Ti", 0.6478, 0.6388, 0.8615], ["Ti", 0.641, 0.967, 0.7042], ["O", 0.9765, 0.8174, 0.9042], ["Sc", 0.9932, 0.6691, 0.8719], ["O", 0.1879, 0.8293, 0.9593], ["Ti", 0.6728, 0.3733, 0.872], ["Ti", 0.1429, 0.6513, 0.6987], ["N", 0.3154, 0.0007, 0.7322], ["Ti", 0.4733, 0.6489, 0.9302], ["O", 0.6185, 0.1642, 0.7294], ["O", 0.527, 0.1962, 0.7844], ["O", 0.2778, 0.3784, 0.854], ["O", 0.495, 0.8505, 0.7319], ["N", 0.0017, 0.4934, 0.9551]]}, "definitions": "The barrier for holes is the channel's valence edge less the insulator's, and that for electrons is the insulator's conduction edge less the channel's. By our own rule, the glass's valence edge passes over one filled level for every 20 anions, which in oxides usually puts it 0.2 to 0.7 eV under the highest, and with nitrogen can put it further. Its conduction edge passes over up to as many empty levels that are spread over fewer than ten atoms.", "run_times": ["r²SCAN and HSE06 on the channel's crystal (4 atoms): 11 s on 16 vCPUs (Intel Xeon).", "melt, quench and vibrations of the glass with PET-MAD, 6 runs (107 atoms): 2,523 to 2,847 s each on 4 vCPUs (AMD EPYC).", "r²SCAN relaxation of the glass in the DFT code, 6 runs (107 atoms): 175 to 436 s each on 16 vCPUs (AMD EPYC).", "levels of the glass in the DFT code, once with HSE06 and twice with dielectric-dependent PBE0, 6 runs (107 atoms): 275 to 639 s each on 16 vCPUs (AMD EPYC, Intel Xeon).", "melt and quench of the insulator on the channel with PET-MAD, 10 runs (288 atoms): 622 to 2,831 s each on 16 vCPUs (AMD EPYC, Intel Xeon).", "r²SCAN relaxation of the stack in the DFT code, 10 runs (378 atoms): 328 to 604 s each on 16 vCPUs (AMD EPYC)."]}